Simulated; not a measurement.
{"formula": "Y2MgSnC", "space_group": "P4/mmm", "property": "band gap", "method": {"name": "HSE06, without phonons or spin–orbit coupling, but for the values that name the coupling", "program": "dft", "known_error": "In our tests HSE06 closed several narrow gaps, of up to 0.3 eV, and an optical one of 0.75 eV. A zero can also be false where the real crystal has a lower symmetry."}, "values": {"band_gap_eV": 0.0, "band_gap_with_spin_orbit_eV": 0.0}, "structure": {"cell": {"a": 4.932, "c": 4.408}, "sites": [["Y", "2e", 0, 0.5, 0.5], ["Mg", "1a", 0, 0, 0], ["Sn", "1c", 0.5, 0.5, 0], ["C", "1b", 0, 0, 0.5]], "relaxed_in": "r²SCAN", "starting_structure": "a calculated one from the Open Quantum Materials Database"}, "ground_state": {"method": "r²SCAN", "program": "dft", "energy_above_hull_meV_per_atom": 0, "band_gap_eV": 0.0, "band_gap_with_spin_orbit_eV": 0.0, "magnetic_order": "none"}, "notes_on_the_results": {"notes": ["When HSE06 is made self-consistent with spin–orbit coupling, there is still no gap."]}, "run_times": {"this_property": ["HSE06 single point with band energies (5 atoms, 128 k-points, bands at 5 k-points): 10 s on 16 vCPUs (AMD EPYC).", "r²SCAN+SOC single point with band energies (5 atoms, 250 k-points, with a search for the band edges over many further k-points): 8 s on 16 vCPUs (AMD EPYC).", "HSE06+SOC single point with band energies (5 atoms, 128 k-points, bands at 3 k-points): 45 s on 16 vCPUs (AMD EPYC).", "Together these used 17 vCPU-minutes."]}}